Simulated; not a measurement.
{"formula": "Ag7Ga5", "space_group": "C2/m", "property": "orbital make-up of the electronic states", "method": {"name": "r²SCAN, with Löwdin's projections of the states", "program": "our DFT code", "known_error": "In our tests on 61 crystals, our DFT code and VASP agreed within 0.05 eV on a centre and 1 point on a share nine times in ten, but another choice of orbitals often changes a share by 10 to 60% of itself, and typically moves a centre by 0.1 eV, or by 0.3 for an early metal's d and 0.7 for a metal's p."}, "notes": ["Our DFT code projects the states on free atoms' orbitals, made orthogonal by Löwdin's method, and our own script averages over energy, so counts and shares are approximate.", "A shell's centre is the mean energy of the middle 80% of its filled states, over all its element's atoms, and its marks are the means around their 10% and 90% points. Its count includes its share of the bonds, so a formally empty shell has one too.", "Energies are from the Fermi level, and states are counted down to −12 eV, or −17 for Ga 4s and Ga 4p. A shell may have gaps between its marks, so its centre is a mean and needn't be a level. Weight in a distant band can pull a mark far out, and the centre too.", "Densities of states are of both spins, and are converged to about 5%, except beside narrow peaks and in dips. Those at the Fermi level are averaged over about 0.1 eV, so beside a steep edge they take in its tail.", "The rest of the states lies in shells that aren't named, such as most elements' outer s, or in no orbital, as between the atoms. Most metals' empty p shells aren't projected on, so their neighbours' counts and shares take in part of that weight."], "values": {"filled_shells": {"Ag 4d": {"electrons_per_atom": 9.8, "centre_eV": -5.27, "lower_mark_eV": -6.4, "upper_mark_eV": -3.9}, "Ga 4s": {"electrons_per_atom": 1.3, "centre_eV": -6.09, "lower_mark_eV": -9.6, "upper_mark_eV": -1.2}, "Ga 4p": {"electrons_per_atom": 2.3, "centre_eV": -3.78, "lower_mark_eV": -7.9, "upper_mark_eV": -0.6}}, "states_at_the_fermi_level_per_eV_per_atom": 0.27, "mean_states_per_eV_per_atom_in_ranges_from_the_fermi_level": {"−1.5 to 0 eV": 0.3, "−0.3 to 0 eV": 0.31, "0 to 0.3 eV": 0.26, "0 to 1.5 eV": 0.28}, "shares_at_the_fermi_level_percent": {"Ga 4p": 53, "Ga 4s": 18, "Ag 4d": 11, "the rest": 18}, "states_at_the_fermi_level_per_eV_per_atom_of_its_element": {"Ag 4d": 0.052, "Ga 4s": 0.12, "Ga 4p": 0.35}}, "structure": {"cell": {"a": 14.661, "b": 3.051, "c": 10.505, "beta": 119.85}, "sites": [["Ag", "2a", 0, 0, 0], ["Ag", "4i", 0.1433, 0, 0.7556], ["Ag", "4i", 0.1686, 0, 0.5059], ["Ag", "4i", 0.4728, 0, 0.7471], ["Ga", "2d", 0, 0.5, 0.5], ["Ga", "4i", 0.1925, 0, 0.2519], ["Ga", "4i", 0.3356, 0, 0.0016]], "relaxed_in": "r²SCAN", "starting_structure": "a calculated one from the Alexandria database"}, "ground_state": {"method": "r²SCAN", "program": "our DFT code", "energy_above_hull_meV_per_atom": 40, "magnetic_order": "none"}, "notes_on_the_results": {"notes": ["Within 1.5 eV of the Fermi level the density of states, per eV and atom and averaged over about 0.1 eV, is highest (0.32) at −1.35 eV. Within 1.5 eV of the Fermi level it is lowest (0.23) at +0.30 eV."]}, "run_times": {"this_property": ["Our DFT code, r²SCAN single point with density of states (12 atoms, 12×12×12 k-mesh, 22×22×22 k-mesh for the density of states): 5.2 min on 16 vCPUs (AMD EPYC)."]}}